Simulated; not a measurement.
{"formula": "Ta2NbPt3", "space_group": "Pmma", "property": "Bader charges", "method": {"name": "r²SCAN, with Bader's analysis of the density", "program": "our DFT code", "known_error": "In our tests on over 100 crystals, our DFT code's and VASP's mean charges of an element differed by 0.01 e in the median, and by about 0.3 e at most, in perchlorates, where our DFT code's match a calculation with all the electrons."}, "notes": ["A Bader charge is not an oxidation state: in a salt it's usually smaller, and in an alloy it also counts how the atoms share the space.", "Our own script averages the atoms' charges, and gives any maximum of the density on a bond between two like atoms of a non-metal or metalloid to those atoms.", "Electrons between the atoms, as in an electride, count as an atom's unless the density has a maximum there.", "The values leave out spin–orbit coupling."], "values": {"mean_charges_e": {"Ta": 1.17, "Nb": 1.21, "Pt": -1.18}, "mean_basin_volumes_Å3": {"Ta": 13.5, "Nb": 13.0, "Pt": 19.0}}, "structure": {"cell": {"a": 13.898, "b": 2.8, "c": 4.983}, "sites": [["Ta", "4i", 0.0831, 0, 0.1566], ["Nb", "2e", 0.25, 0, 0.4977], ["Pt", "2f", 0.25, 0.5, 0.9975], ["Pt", "4j", 0.083, 0.5, 0.6583]], "relaxed_in": "r²SCAN", "starting_structure": "a calculated one from the Open Quantum Materials Database"}, "ground_state": {"method": "r²SCAN", "program": "our DFT code", "energy_above_hull_meV_per_atom": 4, "magnetic_order": "none"}, "run_times": {"this_property": ["Our DFT code, r²SCAN single point with Bader charges (12 atoms, 450 k-points): 53 s on 4 vCPUs (AMD EPYC)."]}}